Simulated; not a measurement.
{"formula": "Ti3SnO8", "space_group": "P2", "property": "infrared spectrum", "method": {"name": "r²SCAN, from the harmonic vibrations at Γ and the Born charges", "program": "dft", "known_error": "In our tests of r²SCAN on 200 measured infrared and Raman lines of 41 crystals, half of the frequencies were within 1.6% and nine in ten within 7%, soft ones worst, but no intensity was compared with a measurement."}, "notes": ["By symmetry, the optical modes are 15A + 18B, seen in both Raman and infrared spectra.", "Only a few kinds of bond are examined in naming a mode's motion, so it may also stretch others.", "The lines are at their harmonic, transverse frequencies. Stability away from Γ wasn't calculated. Intensities are areas, averaged over directions and for a mole of the formula as it's written. A relative one has the largest as 100. Brackets give the direction of the field that is absorbed. Only the main shares of the kinetic energy are given.", "The values leave out spin–orbit coupling.", "The remaining notes are on the crystal's structure and ground state.", "The gap in r²SCAN is typically 20 to 30% too narrow, by our tests."], "caution": "Some of these results are doubtful; see the notes after them.", "structure": {"cell": {"a": 4.599, "b": 5.589, "c": 4.97, "beta": 90.49}, "sites": [["Ti", "1a", 0, 0, 0], ["Ti", "1b", 0, 0.658, 0.5], ["Ti", "1c", 0.5, 0.5131, 0], ["Sn", "1d", 0.5, 0.1578, 0.5], ["O", "2e", 0.2188, 0.9296, 0.6772], ["O", "2e", 0.2324, 0.7054, 0.175], ["O", "2e", 0.2651, 0.2091, 0.155], ["O", "2e", 0.2694, 0.4453, 0.6739]], "relaxed_in": "r²SCAN", "starting_structure": "a calculated one from the Alexandria database"}, "values": {"infrared_active_lines": 33, "strongest_line_cm-1": 372, "its_intensity_km_per_mol": 2500, "total_intensity_km_per_mol": 21495, "highest_polar_longitudinal_frequency_cm-1": 827, "lines": [{"frequency_cm-1": 135, "symmetry": "B (⊥ b)", "relative_intensity": 39, "raman_active": true, "kinetic_energy": "Ti 78%, Sn 16%"}, {"frequency_cm-1": 166, "symmetry": "B (⊥ b)", "relative_intensity": 40, "raman_active": true, "kinetic_energy": "Ti 61%, Sn 26%"}, {"frequency_cm-1": 168, "symmetry": "A (∥ b)", "relative_intensity": 2, "raman_active": true, "kinetic_energy": "Ti 51%, Sn 35%"}, {"frequency_cm-1": 194, "symmetry": "B (⊥ b)", "relative_intensity": 67, "raman_active": true, "kinetic_energy": "O 59%, Sn 30%"}, {"frequency_cm-1": 221, "symmetry": "B (⊥ b)", "relative_intensity": 30, "raman_active": true, "kinetic_energy": "O 87%"}, {"frequency_cm-1": 233, "symmetry": "B (⊥ b)", "relative_intensity": 29, "raman_active": true, "kinetic_energy": "O 75%, Ti 19%"}, {"frequency_cm-1": 254, "symmetry": "B (⊥ b)", "relative_intensity": 82, "raman_active": true, "kinetic_energy": "O 56%, Ti 39%", "motion": "stretches Ti–O"}, {"frequency_cm-1": 281, "symmetry": "A (∥ b)", "relative_intensity": 26, "raman_active": true, "kinetic_energy": "O 44%, Ti 36%, Sn 20%"}, {"frequency_cm-1": 284, "symmetry": "B (⊥ b)", "relative_intensity": 15, "raman_active": true, "kinetic_energy": "Ti 52%, O 30%, Sn 18%"}, {"frequency_cm-1": 293, "symmetry": "B (⊥ b)", "relative_intensity": 18, "raman_active": true, "kinetic_energy": "Ti 69%, O 29%"}, {"frequency_cm-1": 309, "symmetry": "A (∥ b)", "relative_intensity": 14, "raman_active": true, "kinetic_energy": "O 63%, Ti 36%"}, {"frequency_cm-1": 317, "symmetry": "A (∥ b)", "relative_intensity": 10, "raman_active": true, "kinetic_energy": "Ti 53%, O 40%"}, {"frequency_cm-1": 329, "symmetry": "A (∥ b)", "relative_intensity": 71, "raman_active": true, "kinetic_energy": "O 67%, Ti 33%"}, {"frequency_cm-1": 338, "symmetry": "B (⊥ b)", "relative_intensity": 0, "raman_active": true, "kinetic_energy": "O 96%"}, {"frequency_cm-1": 355, "symmetry": "A (∥ b)", "relative_intensity": 0, "raman_active": true, "kinetic_energy": "O 81%, Ti 19%"}, {"frequency_cm-1": 372, "symmetry": "B (⊥ b)", "relative_intensity": 100, "raman_active": true, "kinetic_energy": "O 64%, Ti 30%", "motion": "stretches Ti–O"}, {"frequency_cm-1": 396, "symmetry": "B (⊥ b)", "relative_intensity": 68, "raman_active": true, "kinetic_energy": "O 80%, Ti 17%", "motion": "stretches Ti–O"}, {"frequency_cm-1": 417, "symmetry": "A (∥ b)", "relative_intensity": 2, "raman_active": true, "kinetic_energy": "O 98%"}, {"frequency_cm-1": 424, "symmetry": "A (∥ b)", "relative_intensity": 4, "raman_active": true, "kinetic_energy": "O 99%", "motion": "stretches Ti–O"}, {"frequency_cm-1": 435, "symmetry": "B (⊥ b)", "relative_intensity": 1, "raman_active": true, "kinetic_energy": "O 88%", "motion": "stretches Ti–O"}, {"frequency_cm-1": 458, "symmetry": "B (⊥ b)", "relative_intensity": 23, "raman_active": true, "kinetic_energy": "O 47%, Ti 47%"}, {"frequency_cm-1": 467, "symmetry": "A (∥ b)", "relative_intensity": 77, "raman_active": true, "kinetic_energy": "O 94%", "motion": "stretches Ti–O"}, {"frequency_cm-1": 478, "symmetry": "B (⊥ b)", "relative_intensity": 10, "raman_active": true, "kinetic_energy": "O 76%, Ti 16%"}, {"frequency_cm-1": 495, "symmetry": "B (⊥ b)", "relative_intensity": 46, "raman_active": true, "kinetic_energy": "O 83%, Ti 16%", "motion": "stretches Ti–O"}, {"frequency_cm-1": 495, "symmetry": "A (∥ b)", "relative_intensity": 0, "raman_active": true, "kinetic_energy": "O 96%", "motion": "stretches Ti–O"}, {"frequency_cm-1": 518, "symmetry": "A (∥ b)", "relative_intensity": 2, "raman_active": true, "kinetic_energy": "O 84%, Ti 15%", "motion": "stretches Ti–O"}, {"frequency_cm-1": 521, "symmetry": "B (⊥ b)", "relative_intensity": 50, "raman_active": true, "kinetic_energy": "O 72%, Ti 25%", "motion": "stretches Ti–O"}, {"frequency_cm-1": 602, "symmetry": "A (∥ b)", "relative_intensity": 0, "raman_active": true, "kinetic_energy": "O 94%", "motion": "stretches Ti–O"}, {"frequency_cm-1": 639, "symmetry": "A (∥ b)", "relative_intensity": 1, "raman_active": true, "kinetic_energy": "O 99%", "motion": "stretches Ti–O"}, {"frequency_cm-1": 645, "symmetry": "B (⊥ b)", "relative_intensity": 2, "raman_active": true, "kinetic_energy": "O 94%", "motion": "stretches Ti–O"}, {"frequency_cm-1": 659, "symmetry": "B (⊥ b)", "relative_intensity": 17, "raman_active": true, "kinetic_energy": "O 79%, Ti 20%", "motion": "stretches Ti–O"}, {"frequency_cm-1": 703, "symmetry": "A (∥ b)", "relative_intensity": 11, "raman_active": true, "kinetic_energy": "O 100%", "motion": "stretches Ti–O"}, {"frequency_cm-1": 804, "symmetry": "A (∥ b)", "relative_intensity": 0, "raman_active": true, "kinetic_energy": "O 95%", "motion": "stretches Ti–O"}]}, "ground_state": {"method": "r²SCAN", "program": "dft", "energy_above_hull_meV_per_atom": 23, "magnetic_order": "none"}, "notes_on_the_results": {"notes": ["The second strongest line, at 254 cm⁻¹, is 82% as strong as the strongest, so a small error could make them change places.", "The Born charges, as means over directions and each element's atoms, are 5.86 for Ti, 4.88 for Sn and −2.81 for O. A line's dipole needn't follow from the mean Born charges, since their principal values run from 4.89 to 7.06 for Ti and from −5.32 to −1.18 for O."]}, "run_times": {"this_property": ["r²SCAN DFPT Γ-point phonons, permittivity and Born charges with their ground state (12 atoms, 72 k-points, further k-points of its own for the field's response): 27 s on 16 vCPUs (AMD EPYC)."]}}